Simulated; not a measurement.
{"formula": "SnBi3", "space_group": "Pmm2", "property": "Bader charges", "method": {"name": "r²SCAN+rVV10, with Bader's analysis of the density", "program": "our DFT code", "known_error": "In our tests on over 100 crystals, our DFT code's and VASP's mean charges of an element differed by 0.01 e in the median, and by about 0.3 e at most, in perchlorates, where our DFT code's match a calculation with all the electrons."}, "notes": ["Sites are numbered by element in the order of the structure's list, and are given only where an element's atoms differ by 0.05 e or more.", "A Bader charge is not an oxidation state: in a salt it's usually smaller, and in an alloy it also counts how the atoms share the space.", "Our own script averages the atoms' charges, and gives any maximum of the density on a bond between two like atoms of a non-metal or metalloid to those atoms.", "Electrons between the atoms, as in an electride, count as an atom's unless the density has a maximum there.", "The values leave out spin–orbit coupling."], "caution": "The crystal's structure or ground state is in some doubt; see the notes after the results.", "values": {"mean_charges_e": {"Sn": 0.15, "Bi": -0.05}, "charges_of_unlike_sites_e": {"Bi1": -0.05, "Bi2": -0.13, "Bi3": 0.03}, "mean_basin_volumes_Å3": {"Sn": 30.7, "Bi": 34.2}}, "structure": {"cell": {"a": 4.423, "b": 6.319, "c": 4.768}, "sites": [["Sn", "1a", 0, 0, 0], ["Bi", "1b", 0, 0.5, 0.072], ["Bi", "1c", 0.5, 0, 0.567], ["Bi", "1d", 0.5, 0.5, 0.5106]], "relaxed_in": "r²SCAN+rVV10", "starting_structure": "a calculated one from the Alexandria database"}, "ground_state": {"method": "r²SCAN+rVV10", "program": "our DFT code", "energy_above_hull_meV_per_atom": 67, "magnetic_order": "none"}, "notes_on_the_results": {"notes": ["The remaining notes are on the crystal's structure and ground state.", "The crystal's relaxation moved far from the starting structure.", "Spin–orbit coupling takes the ground state's density of states at the Fermi level from 0.41 to 0.55 per eV per atom."]}, "run_times": {"this_property": ["Our DFT code, r²SCAN+rVV10 single point with Bader charges (4 atoms, 1,540 k-points): 12 s on 16 vCPUs (Intel Xeon)."]}}